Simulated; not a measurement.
{"series": "Guests making the same hops into vacancies of amorphous WSi₂, in which only the guest changes", "guest": "Sb", "host": "amorphous WSi₂", "what": "One Sb atom on a site of W, hopping into a vacancy of that site's element beside it. A real glass needn't diffuse by vacancies, which can close up, above all when it's warm.", "method": "Plane-wave PAW DFT in our DFT code, in neutral cells at the host's own lattice, with a Gaussian smearing of 0.1 eV and no vibrational terms. r²SCAN relaxed the atoms to about 0.025 eV/Å, and ran climbing-image elastic bands to 0.06, at the one k-point (¼, ¼, ¼) and without the program's default test that a top has only one unstable direction. Its energies are single points with a search for lower electronic states, on a shifted 2×2×2 mesh, with a smooth cutoff centred on 510 eV, and are extrapolated to no smearing. PBEsol and RPBE have the same structures, scaled to the host's volume in that functional, with no relaxation or search of their own, so a very low barrier can come out negative. They start from r²SCAN's state, or for a foreign guest from V to Ni afresh, with a moment on it.", "search": "The learned potential PET-MAD-S 1.6 tried 24 random vacancies, each with up to three of its nearest like atoms. 23 stayed open at both ends of a hop with a barrier, and each took its easiest such hop. r²SCAN ran 12 of them for the host's own atom, and these are among those that it confirmed. So they aren't a fair sample of all its sites, and probably favour that atom over a guest. A guest starts from that atom's band. The potential also relaxed three bowed paths for it, and r²SCAN ran the lowest that went another way, if that was about as low. Other neighbours' hops, and the vacancy's way back round the guest, weren't tried.", "definitions": "The substitution energy is that of exchanging a host atom for the guest, with both elements as reservoirs. It and the binding count from any lower state to which the host relaxed once its atom was put back (host_settled_by_eV). A vacancy's formation energy is against its own element too. The binding is positive where the guest makes the vacancy cheaper to form. The barrier is the path's top over its start. The activation over the host's own atom is the guest's barrier, less that atom's on the same hop and less the binding. An element's reference is its crystal, relaxed in each functional: rhombohedral Sb; body-centred cubic W. A rate is (kT/h) exp(−barrier/kT), with that prefactor assumed, for a guest that is already at the start. It ignores the hop back, and so is no rate of diffusion. Neighbours lie within 0.45 Å of the sum of the two covalent radii. Charges and volumes are Bader's, and are null where the program warned of unstable basins at or beside the guest, and for Be, whose charges proved erratic. Moments are Hirshfeld's, and in a host that is otherwise no magnet a small one on the cell alone may be an artefact. atoms_near lists those within 3.6 Å of the guest, by their x, y and z from it in Å. band is at the one k-point, and gives each image's distance of the guest from its start in Å, and its energy in eV. Of the other bands, an unfinished one was usually stopped as too high, so its top is no saddle, and one to no well ends under 0.05 eV below its top. band's_warnings are the program's own codes. estimated_change_at_a_relaxed_volume_eV comes from the pressures and the bulk modulus, and isn't included in any value.", "lab_check": "This sort of host hasn't been checked. In metallic glasses, changes between guests in the main method's mean activation over the host's own atom missed those in measured activation energies of diffusion by 105% of their size.", "known_errors": "Sites differ, and one guest's barriers in one host scatter by a median 60% of their mean. A missed path leaves a barrier too high. Twice as many bowed paths from another seed moved 48 barriers by a mean of 0.000 eV (0.0% of their mean size). Going from the one k-point to the mesh moved 1309 barriers of voids and vacancies by a mean of 0.05 eV (5% of their mean size), and a 3×3×3 mesh then moved 16 voids' barriers by a mean of 0.02 eV (1% of their mean size). VASP's r²SCAN, on the same structures, differed from 23 barriers by a mean of 0.005 eV (0.5% of their mean size). The test of a top's order left 13 voids' barriers unchanged, 12 of them in metallic glasses. Three more, in trial cells of nitrides, gave no comparison, as the repeat found a lower start. No larger cell was tried.", "the_host": {"cells": "3 periodic cells with no surface, chosen from four or five for a low energy and no strong Bragg peak, though so small a cell can be partly ordered or demixed. Learned potentials quenched them from the melt (NEP89, under 1 GPa, at about 2 and 10 K/ps). The learned PET-MAD-S 1.6 annealed each briefly and kept whichever of 580 or more local disturbances, swaps of unlike atoms among them, lowered it, and r²SCAN relaxed it to about zero stress. Such a glass can still settle further, and a deposited film can be more porous, less pure or crystalline.", "atoms_in_a_cell": {"Si": 72, "W": 36}, "in_r²SCAN_without_spin": {"density_g_cm3": 9.02, "one_cell's_rough_bulk_modulus_GPa": 180, "states_at_the_Fermi_level_per_eV_and_atom": 0.32, "mean_Bader_charges_e": {"Si": -0.1, "W": 0.2}}}, "over_the_hops": {"on_W_sites": {"substitution_energy_eV": {"count": 4, "mean": {"r²SCAN": 3.14, "PBEsol": 2.83, "RPBE": 2.84}, "r²SCAN's_range": [1.79, 3.79], "r²SCAN's_standard_error": 0.46, "methods'_agreement_beyond_0.05_eV": {"on_each_member's_sign": {"agree": 4, "disagree": 0}, "on_each_pair's_order": {"agree": 5, "disagree": 1}}}, "binding_to_the_vacancy_eV": {"count": 3, "mean": {"r²SCAN": 1.1, "PBEsol": 0.9, "RPBE": 0.93}, "r²SCAN's_range": [0.75, 1.63], "r²SCAN's_standard_error": 0.27, "methods'_agreement_beyond_0.05_eV": {"on_each_member's_sign": {"agree": 3, "disagree": 0}, "on_each_pair's_order": {"agree": 2, "disagree": 1}}}, "barrier_eV": {"count": 4, "mean": {"r²SCAN": 0.99, "PBEsol": 0.8, "RPBE": 0.85}, "r²SCAN's_range": [0.72, 1.35], "r²SCAN's_standard_error": 0.13, "methods'_agreement_beyond_0.05_eV": {"on_each_member's_sign": {"agree": 4, "disagree": 0}, "on_each_pair's_order": {"agree": 5, "disagree": 0, "too_close_to_tell": 1}}}, "activation_over_the_host's_own_atom_eV": {"count": 3, "mean": {"r²SCAN": -2.22, "PBEsol": -2.24, "RPBE": -2.12}, "r²SCAN's_range": [-2.83, -1.3], "r²SCAN's_standard_error": 0.47, "methods'_agreement_beyond_0.05_eV": {"on_each_member's_sign": {"agree": 3, "disagree": 0}, "on_each_pair's_order": {"agree": 3, "disagree": 0}}}}}, "hops": [{"hop": 1, "cell": 1, "between_sites_of": "W", "no_binding": "Beside the vacancy the guest led to an arrangement that is lower for the host's own atom too, and that gain would count as binding.", "barrier_eV": {"r²SCAN": 1.01, "PBEsol": 0.71, "RPBE": 0.9}, "end_over_start_eV": {"r²SCAN": -0.21, "PBEsol": -0.36, "RPBE": -0.21}, "substitution_energy_eV": {"r²SCAN": 3.63, "PBEsol": 3.46, "RPBE": 3.35}, "barrier_of_the_host's_own_atom_eV": {"r²SCAN": 3.1, "PBEsol": 2.87, "RPBE": 2.85}, "vacancy's_formation_energy_with_no_guest_eV": {"PBEsol": 0.67, "RPBE": 0.39}, "log10_of_the_hop's_rate_per_s": {"100 °C": {"r²SCAN": -0.8, "PBEsol": 3.3, "RPBE": 0.7, "spread": 4.1}, "400 °C": {"r²SCAN": 5.6, "PBEsol": 7.8, "RPBE": 6.4, "spread": 2.2}}, "in_r²SCAN": {"with_no_vacancy": {"distance_from_the_site_Å": 0.5, "neighbours": {"Si": {"count": 7, "shortest_Å": 2.52, "mean_Å": 2.73}, "W": {"count": 1, "shortest_Å": 2.95, "mean_Å": 2.95}}, "charge_e": -0.03, "volume_Å³": 20.4, "moment_μB": 0.0}, "at_the_start": {"neighbours": {"Si": {"count": 7, "shortest_Å": 2.52, "mean_Å": 2.76}}, "charge_e": 0.0, "volume_Å³": 22.3, "moment_μB": 0.0, "atoms_near": "Si 2.17 0.70 1.08; Si -1.60 1.33 1.50; Si 0.71 1.89 -1.65; Si -2.62 0.22 -1.20; Si -1.71 -1.56 1.74; Si -0.50 0.02 -2.86; Si 0.98 -2.60 0.87; Si -0.77 -2.84 -1.03; Si 2.60 0.40 -1.91; Si 1.46 3.05 1.20"}, "at_the_top": {"neighbours": {"Si": {"count": 7, "shortest_Å": 2.54, "mean_Å": 2.72}}, "charge_e": 0.09, "volume_Å³": 21.2, "moment_μB": 0.0, "atoms_near": "Si 1.95 1.16 1.14; Si -1.36 2.00 0.92; Si 0.47 -0.70 2.53; Si -1.07 -2.34 -0.86; Si 0.45 2.30 -1.45; Si -0.90 0.49 -2.67; Si -1.99 -1.13 1.83; Si 2.39 0.82 -1.73; Si -2.82 0.65 -1.16; Si 0.46 -1.34 -3.30"}, "moving_most_across_the_top": "Si, 2.6 Å from the guest", "at_the_end": {"neighbours": {"Si": {"count": 3, "shortest_Å": 2.47, "mean_Å": 2.59}, "W": {"count": 1, "shortest_Å": 2.86, "mean_Å": 2.86}}, "charge_e": -0.13, "volume_Å³": 22.9, "moment_μB": 0.0}, "jump_Å": 2.9, "neighbours_left_behind": 7, "other_atoms_that_moved_over_1_Å": ["Si 2.1", "Si 1.6", "Si 1.4", "Si 1.1"], "band": [[0.0, 0.0], [0.1, 0.8], [0.2, 0.76], [0.2, 0.55], [0.5, 0.98], [0.7, 0.72], [1.1, 0.56], [2.2, 0.35], [2.4, 0.26], [2.7, 0.42], [2.9, -0.09]], "moved_with_spin": false, "rise_in_the_cell's_pressure_from_start_to_top_GPa": -0.55, "estimated_change_at_a_relaxed_volume_eV": {"barrier": 0.06}}}, {"hop": 2, "cell": 1, "between_sites_of": "W", "barrier_eV": {"r²SCAN": 0.72, "PBEsol": 0.59, "RPBE": 0.61}, "end_over_start_eV": {"r²SCAN": -0.31, "PBEsol": -0.39, "RPBE": -0.31}, "substitution_energy_eV": {"r²SCAN": 3.34, "PBEsol": 2.9, "RPBE": 2.96}, "binding_to_the_vacancy_eV": {"r²SCAN": 0.93, "PBEsol": 0.47, "RPBE": 0.6}, "activation_over_the_host's_own_atom_eV": {"r²SCAN": -2.53, "PBEsol": -2.31, "RPBE": -2.22}, "barrier_of_the_host's_own_atom_eV": {"r²SCAN": 2.32, "PBEsol": 2.43, "RPBE": 2.23}, "vacancy's_formation_energy_with_no_guest_eV": {"r²SCAN": 2.34, "PBEsol": 2.19, "RPBE": 1.98}, "log10_of_the_hop's_rate_per_s": {"100 °C": {"r²SCAN": 3.1, "PBEsol": 5.0, "RPBE": 4.7, "spread": 1.9}, "400 °C": {"r²SCAN": 7.7, "PBEsol": 8.7, "RPBE": 8.6, "spread": 1.0}}, "in_r²SCAN": {"with_no_vacancy": {"distance_from_the_site_Å": 0.5, "neighbours": {"Si": {"count": 5, "shortest_Å": 2.69, "mean_Å": 2.76}, "W": {"count": 5, "shortest_Å": 2.66, "mean_Å": 2.98}}, "charge_e": 0.01, "volume_Å³": 18.6, "moment_μB": 0.0}, "at_the_start": {"neighbours": {"Si": {"count": 4, "shortest_Å": 2.68, "mean_Å": 2.77}, "W": {"count": 4, "shortest_Å": 2.68, "mean_Å": 2.95}}, "charge_e": 0.0, "volume_Å³": 20.1, "moment_μB": 0.0}, "at_the_top": {"neighbours": {"Si": {"count": 4, "shortest_Å": 2.58, "mean_Å": 2.68}, "W": {"count": 3, "shortest_Å": 2.68, "mean_Å": 3.12}}, "charge_e": 0.03, "volume_Å³": 23.0, "moment_μB": 0.0, "atoms_near": "Si -1.20 0.92 -2.09; Si 0.37 -0.27 2.56; W 2.50 -0.23 0.94; Si -2.64 0.02 0.47; Si 2.36 -0.65 -1.51; W -1.73 1.47 2.37; W 1.22 2.15 2.34; Si -0.48 -2.84 1.83; Si -2.74 -1.73 -1.22; Si -0.40 3.18 -1.43; Si 0.88 -1.25 -3.17; W -2.63 2.30 -0.51"}, "moving_most_across_the_top": "the guest", "at_the_end": {"neighbours": {"Si": {"count": 5, "shortest_Å": 2.72, "mean_Å": 2.77}, "W": {"count": 1, "shortest_Å": 2.92, "mean_Å": 2.92}}, "charge_e": 0.05, "volume_Å³": 21.8, "moment_μB": 0.0}, "jump_Å": 2.44, "neighbours_left_behind": 4, "other_atoms_that_moved_over_1_Å": [], "band": [[0.0, 0.0], [0.0, 0.04], [0.1, 0.11], [0.3, 0.27], [0.7], [1.1, 0.6], [1.6, 0.36], [2.0, -0.08], [2.3, -0.42], [2.4, -0.33], [2.4, -0.35]], "band's_warnings": ["neb_end_point"], "other_bands'_tops_eV": ["0.60"], "moved_with_spin": false, "rise_in_the_cell's_pressure_from_start_to_top_GPa": -0.2, "estimated_change_at_a_relaxed_volume_eV": {"barrier": 0.01}}, "notes_on_the_results": {"doubts": ["At the end, a host atom lies over 1 Å from its place in the hop of the host's own atom."]}}, {"hop": 3, "cell": 2, "between_sites_of": "W", "doubts": ["Some of these results are doubtful; see the notes after them."], "barrier_eV": {"r²SCAN": 0.87, "PBEsol": 0.69, "RPBE": 0.74}, "end_over_start_eV": {"r²SCAN": 0.52, "PBEsol": 0.5, "RPBE": 0.55}, "substitution_energy_eV": {"r²SCAN": 1.79, "PBEsol": 1.7, "RPBE": 1.75}, "binding_to_the_vacancy_eV": {"r²SCAN": 0.75, "PBEsol": 0.82, "RPBE": 0.76}, "activation_over_the_host's_own_atom_eV": {"r²SCAN": -1.3, "PBEsol": -1.72, "RPBE": -1.48}, "barrier_of_the_host's_own_atom_eV": {"r²SCAN": 1.42, "PBEsol": 1.6, "RPBE": 1.46}, "vacancy's_formation_energy_with_no_guest_eV": {"PBEsol": 1.51, "RPBE": 1.26}, "log10_of_the_hop's_rate_per_s": {"100 °C": {"r²SCAN": 1.1, "PBEsol": 3.5, "RPBE": 2.9, "spread": 2.4}, "400 °C": {"r²SCAN": 6.6, "PBEsol": 7.9, "RPBE": 7.6, "spread": 1.3}}, "in_r²SCAN": {"with_no_vacancy": {"distance_from_the_site_Å": 0.7, "neighbours": {"Si": {"count": 5, "shortest_Å": 2.66, "mean_Å": 2.74}, "W": {"count": 3, "shortest_Å": 2.71, "mean_Å": 2.86}}, "charge_e": 0.0, "volume_Å³": 20.7, "moment_μB": 0.0}, "at_the_start": {"neighbours": {"Si": {"count": 5, "shortest_Å": 2.7, "mean_Å": 2.75}, "W": {"count": 2, "shortest_Å": 2.81, "mean_Å": 2.94}}, "charge_e": 0.02, "volume_Å³": 22.9, "moment_μB": 0.0, "atoms_near": "Si -0.47 0.03 2.66; Si 0.30 0.24 -2.71; Si -1.07 2.52 0.34; Si -2.64 0.45 -0.76; Si -0.92 -2.57 0.56; W 1.06 2.02 1.64; Si 2.78 0.40 1.00; W -2.63 -0.72 1.38"}, "at_the_top": {"neighbours": {"Si": {"count": 3, "shortest_Å": 2.58, "mean_Å": 2.7}, "W": {"count": 2, "shortest_Å": 2.92, "mean_Å": 2.94}}, "charge_e": 0.12, "volume_Å³": 23.8, "moment_μB": 0.0, "atoms_near": "Si 0.55 1.36 -2.12; Si -0.90 -1.96 1.69; Si -2.55 1.09 0.29; W -1.91 0.53 -2.14; W -2.50 -1.54 -0.40; Si -0.37 0.43 3.15; Si -0.45 -3.18 -0.50; Si -0.91 2.93 1.26; Si 3.10 -1.47 -0.65; Si 2.85 1.03 1.81; W -2.64 -0.16 2.43"}, "moving_most_across_the_top": "the guest", "at_the_end": {"neighbours": {"Si": {"count": 2, "shortest_Å": 2.81, "mean_Å": 2.82}, "W": {"count": 3, "shortest_Å": 2.79, "mean_Å": 2.94}}, "charge_e": 0.07, "volume_Å³": 24.3, "moment_μB": 0.0}, "jump_Å": 1.63, "neighbours_left_behind": 5, "other_atoms_that_moved_over_1_Å": ["Si 1.2", "Si 1.2"], "band": [[0.0, 0.0], [0.1, 0.24], [0.2, 0.31], [1.0, 0.59], [0.9, 0.6], [0.4, 0.4], [0.1, 0.25], [0.1, 0.24], [0.6, 0.62], [1.1, 0.91], [1.6, 0.49]], "other_bands'_tops_eV": ["0.91"], "moved_with_spin": false, "rise_in_the_cell's_pressure_from_start_to_top_GPa": -0.36, "estimated_change_at_a_relaxed_volume_eV": {"barrier": 0.01}}, "notes_on_the_results": {"doubts": ["At the start, a host atom lies over 1 Å from its place in the hop of the host's own atom.", "At the end, the guest lies over 1 Å from its place in the hop of the host's own atom."]}}, {"hop": 4, "cell": 3, "between_sites_of": "W", "doubts": ["At the start, the guest lies over 1 Å from its place in the hop of the host's own atom."], "barrier_eV": {"r²SCAN": 1.35, "PBEsol": 1.21, "RPBE": 1.15}, "end_over_start_eV": {"r²SCAN": 1.02, "PBEsol": 1.0, "RPBE": 0.96}, "substitution_energy_eV": {"r²SCAN": 3.79, "PBEsol": 3.26, "RPBE": 3.31}, "binding_to_the_vacancy_eV": {"r²SCAN": 1.63, "PBEsol": 1.41, "RPBE": 1.42}, "activation_over_the_host's_own_atom_eV": {"r²SCAN": -2.83, "PBEsol": -2.68, "RPBE": -2.67}, "barrier_of_the_host's_own_atom_eV": {"r²SCAN": 2.56, "PBEsol": 2.48, "RPBE": 2.4}, "vacancy's_formation_energy_with_no_guest_eV": {"r²SCAN": 1.39, "PBEsol": 1.53, "RPBE": 1.28}, "log10_of_the_hop's_rate_per_s": {"100 °C": {"r²SCAN": -5.4, "PBEsol": -3.5, "RPBE": -2.7, "spread": 2.7}, "400 °C": {"r²SCAN": 3.0, "PBEsol": 4.1, "RPBE": 4.5, "spread": 1.5}}, "in_r²SCAN": {"with_no_vacancy": {"distance_from_the_site_Å": 0.5, "neighbours": {"Si": {"count": 7, "shortest_Å": 2.6, "mean_Å": 2.78}, "W": {"count": 2, "shortest_Å": 2.77, "mean_Å": 2.91}}, "charge_e": 0.09, "volume_Å³": 19.5, "moment_μB": 0.0}, "at_the_start": {"neighbours": {"Si": {"count": 3, "shortest_Å": 2.5, "mean_Å": 2.63}, "W": {"count": 2, "shortest_Å": 2.74, "mean_Å": 2.95}}, "charge_e": -0.08, "volume_Å³": 22.5, "moment_μB": 0.0}, "at_the_top": {"neighbours": {"Si": {"count": 5, "shortest_Å": 2.56, "mean_Å": 2.71}, "W": {"count": 2, "shortest_Å": 3.13, "mean_Å": 3.22}}, "charge_e": -0.01, "volume_Å³": 22.2, "moment_μB": 0.0, "atoms_near": "Si -0.63 2.03 -1.42; Si 0.68 -1.40 2.10; Si -2.29 -0.84 1.09; Si 1.94 0.59 -1.90; Si 1.45 1.51 2.01; Si -2.57 -1.13 -1.35; W 1.60 2.67 -0.32; Si 2.38 -2.19 0.35; W 3.28 0.19 0.26; Si 0.42 -3.28 -0.78; Si 1.51 -1.66 -2.57; Si -0.77 0.18 -3.45; W -0.91 -2.25 -2.62"}, "moving_most_across_the_top": "the guest", "at_the_end": {"neighbours": {"Si": {"count": 4, "shortest_Å": 2.56, "mean_Å": 2.66}, "W": {"count": 2, "shortest_Å": 2.85, "mean_Å": 2.9}}, "charge_e": 0.0, "volume_Å³": 20.6, "moment_μB": 0.0}, "jump_Å": 2.6, "neighbours_left_behind": 3, "other_atoms_that_moved_over_1_Å": ["Si 2.6", "Si 1.0"], "band": [[0.0, 0.0], [0.2, 0.19], [0.4, 0.74], [0.9, 1.31], [1.3, 1.23], [1.5, 1.1], [1.8, 0.98], [1.9, 1.02], [2.2, 1.12], [2.6, 1.14], [2.6, 1.13]], "band's_warnings": ["neb_end_point"], "other_bands'_tops_eV": ["1.31"], "moved_with_spin": false, "rise_in_the_cell's_pressure_from_start_to_top_GPa": 0.44, "estimated_change_at_a_relaxed_volume_eV": {"barrier": -0.02}}, "notes_on_the_results": {"doubts": ["At the end, a host atom lies over 1 Å from its place in the hop of the host's own atom."]}}], "run_times": ["r²SCAN relaxations and elastic bands in our DFT code, for a hop into a vacancy, 4 runs (107 atoms): 31 to 55 s each on one H200.", "searches for lower electronic states, and single points in r²SCAN, PBEsol and RPBE, in our DFT code, 6 runs (107 to 108 atoms): 21 to 77 s each on one H200.", "a search for paths on the learned potential PET-MAD-S 1.6, 4 runs (107 atoms): 646 to 939 s each on 4 vCPUs (AMD EPYC, Intel Xeon).", "r²SCAN relaxations and elastic bands in our DFT code, for a hop into a vacancy, 4 runs (107 atoms): 38 to 102 s each on one H100.", "searches for lower electronic states, and single points in r²SCAN, PBEsol and RPBE, in our DFT code, 9 runs (107 to 108 atoms): 24 to 77 s each on one H100.", "r²SCAN relaxations in our DFT code, of a guest on the host's site, 4 runs (108 atoms): 115 to 295 s each on 8 vCPUs (AMD EPYC 9755).", "r²SCAN relaxation of an element's crystal in our DFT code, 2 runs (1 to 2 atoms): 9 to 18 s each on 8 vCPUs (AMD EPYC).", "PBEsol relaxation of an element's crystal in our DFT code, 2 runs (1 to 2 atoms): 7 to 12 s each on 8 vCPUs (AMD EPYC).", "RPBE relaxation of an element's crystal in our DFT code, 2 runs (1 to 2 atoms): 8 to 16 s each on 8 vCPUs (AMD EPYC)."]}